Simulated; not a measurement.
{"formula": "CdSb2O6", "space_group": "P-31m", "property": "dielectric response", "method": {"name": "r²SCAN perturbation theory, at 0 K", "program": "dft", "known_error": "In our tests against measurements, in r²SCAN, electronic permittivities of main-group and closed-shell compounds were typically 4% too high (65 crystals), and static ones under 20 were 4% off (85, mostly measured at room temperature)."}, "notes": ["The indices and the reflectance, at normal incidence, hold well below the gap and above the vibrations, and the polarisability is by Clausius and Mossotti's relation. A single permittivity is a mean over directions, and the single index and the reflectance follow from the mean electronic permittivity. The principal indices are listed lowest first, and the birefringence is their spread.", "Tensors have x along a and y in the plane of a and b, and a Born tensor is that of the atom at its site's listed position, with a row for each direction of the field.", "The listed frequencies are harmonic, at Γ and transverse, with each degenerate set given once. Stability away from Γ wasn't calculated.", "The values leave out spin–orbit coupling.", "The remaining notes are on the crystal's structure and ground state.", "The gap of an oxide of Zn, Cd, In or tetravalent Sn in r²SCAN is often half the real one."], "structure": {"cell": {"a": 5.26, "c": 4.827}, "sites": [["Cd", "1a", 0, 0, 0], ["Sb", "2d", "1/3", "2/3", 0.5], ["O", "6k", 0.3657, 0, 0.2764]], "relaxed_in": "r²SCAN", "starting_structure": "a calculated one from the Materials Project"}, "values": {"static_permittivity": 10.1, "electronic_permittivity": 3.83, "ionic_permittivity": 6.27, "refractive_index": 1.96, "principal_refractive_indices": [1.853, 2.005, 2.005], "birefringence": 0.152, "reflectance_below_the_gap": 0.105, "electronic_polarisability_Å3_per_formula_unit": 13.4, "static_permittivity_tensor": [[10.5, 0, 0], [0, 10.5, 0], [0, 0, 9.23]], "electronic_permittivity_tensor": [[4.02, 0, 0], [0, 4.02, 0], [0, 0, 3.44]], "born_charges_e": [{"site": "Cd", "mean": 2.73, "tensor": [[2.6, 0, 0], [0, 2.6, 0], [0, 0, 2.98]]}, {"site": "Sb", "mean": 4.42, "tensor": [[5.02, 0, 0], [0, 5.02, 0], [0, 0, 3.21]]}, {"site": "O", "mean": -1.93, "tensor": [[-1.74, 0, -0.46], [0, -2.47, 0], [-0.51, 0, -1.57]]}], "infrared_active_frequencies_cm-1": [119, 130, 280, 308, 525, 564, 565], "permittivity_that_each_adds": [1.43, 1.09, 0.01, 1.6, 1.47, 0.5, 0.18], "other_optical_frequencies_cm-1": [133, 241, 322, 349, 521, 591, 657, 662, 665], "highest_polar_longitudinal_frequency_cm-1": 698}, "ground_state": {"method": "r²SCAN", "program": "dft", "energy_above_hull_meV_per_atom": 0, "magnetic_order": "none"}, "notes_on_the_results": {"notes": ["Of the 6.27 that the ions add to the mean permittivity, 1.60 comes from the vibration at 308 cm⁻¹ (kinetic energy 88% O and 12% Sb), 1.47 from that at 525 cm⁻¹ (86% O and 14% Sb) and 1.43 from that at 119 cm⁻¹ (69% Cd, 20% O and 11% Sb). The polar vibrations' mean frequency, weighted by what each adds and taken over inverse squares, is 182 cm⁻¹.", "The lowest optical vibration's kinetic energy is 69% Cd, 20% O and 11% Sb, and the highest one's 100% O.", "The structure's symmetry forbids piezoelectricity."]}, "run_times": {"this_property": ["r²SCAN DFPT Γ-point phonons, permittivity and Born charges with their ground state (9 atoms, 150 k-points, further k-points of its own for the field's response): 20 s on 16 vCPUs (AMD EPYC)."]}}